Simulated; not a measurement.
{"material": "amorphous SiO₂/largely crystalline HfO₂ with an oxide layer of 50% Ba and 50% Ga", "family": "dipole layers between amorphous silica and largely crystalline hafnia", "design": {"dopant": "Ga", "codopant": "Ba", "share": 50}, "added_cations_1e14_per_cm2": {"Ba": 3.63, "Ga": 3.63}, "method": "Learned potentials made this structure. NEP89 quenched the two films, and PET-MAD relaxed them, and then, with every mass set to 25 u, melted the middle of the stack at 5000 K, held it at 3200 K for 4.5 ps, cooled it to 1400 K in 9 ps and then to 100 K, and relaxed it. r²SCAN at 500 eV (PAW, Γ point, dipole correction) then relaxed it for up to 12 steps, towards 0.12 eV/Å. Atoms tagged 0 stayed where the potentials put them, and those tagged 2 moved as one body. The undoped stacks' and crystalline oxides' values were calculated beforehand in the DFT code, with the same PAW files. A threshold shift is the vacuum step of a blank, which is the same stack with a layer of HfO₂, less this stack's.", "check_against_measurements": "This method missed its check: for six elements, differences between mean shifts were 0.32 V off, where 0.25 was allowed and predicting no change gives 0.44. That supports a large change's direction, and not its size. The other quantities are unchecked. No measured shift was compared for Ba. No measured shift was compared for Ga.", "limits": "There is no silicon channel, gate metal or fixed charge, and the layer was put at the interface by hand. The potentials have no explicit long-range electrostatics. PET-MAD's energies favour large dipoles more than r²SCAN's do, so it probably exaggerates differences between layers. The slab's free faces can set its gap. The melt's height is fixed by an assumed volume for each oxide, which the added thickness mostly repeats.", "note": "This is one small glass. Its step scatters from glass to glass by 0.6 to 1.2 V, depending on the layer, so only the mean of many is a prediction. A state's shares are as the DFT code divides it among the atoms, and another division would give other shares.", "zero_of_the_shifts": "The blank only adds HfO₂ to HfO₂, which should shift nothing, yet its vacuum step lies 0.26 ± 0.05 V from that of the stack with no layer, for an unknown cause. So the zero of these shifts is unsure by about that much, and those from the blank were mostly more negative than the measured ones.", "threshold_shift_of_all_cells_V": {"mean": -0.695, "standard_error": 0.082, "cells": 128, "mean_from_the_stack_with_no_layer": -0.43}, "r2SCAN": {"vacuum_step_hafnia_less_silica_eV": -0.995, "slab_gap_eV": 3.794, "highest_filled_state_shares": {"Si": 0.03, "O": 0.94, "Hf": 0.0, "Ba": 0.02, "Ga": 0.01}, "lowest_empty_state_shares": {"Si": 0.0, "O": 0.43, "Hf": 0.55, "Ba": 0.0, "Ga": 0.01}, "threshold_shift_V": -0.632, "largest_force_left_eV_per_angstrom": 0.063, "dopants": {"Ba": {"effective_coordination_number": 5.48, "oxygen_bond_angstrom": 2.692, "share_of_its_oxygens_on_Si": 0.76, "share_of_its_oxygens_on_Hf": 0.24}, "Ga": {"effective_coordination_number": 3.86, "oxygen_bond_angstrom": 1.853, "share_of_its_oxygens_on_Si": 0.5, "share_of_its_oxygens_on_Hf": 0.44}}, "Si_O_Si_bridges": 41, "oxygens_on_one_Si": 14, "O_O_bonds": 0}, "structure_from_the_learned_potentials": {"cell_angstrom": [10.5, 10.5, 29.0], "elements": "Si Si O O Si O O Si O Si Si Si O O O O Si Si O O O O Si O O O O O Si O Si O O O O O Si O Si O Si O O O O O O O O O Si O Si Si Si Si O Si O O O O O Si Si O O O O O O Si O O O O O O Hf O O O O O Hf O O Hf O Hf O O Hf O O O Hf Hf O Hf Hf O O Hf O O O O Hf Hf O Hf Hf Hf O O O O Hf O O O O O O O Hf O Hf Hf O O Hf O O O O Hf Hf Hf O Hf O O O Ba O O O Ga O Ga O O O Ba Ga Ga Ba O O Ba", "tags": "100111101110010111010010101001011010100111000111111010001110000100111010112212212112222221111121121222211212222121211112221111112122212121211122111111111111111111", "positions_angstrom": [[7.453, 8.197, 15.209], [10.06, 7.42, 6.238], [2.42, 7.739, 7.376], [2.326, 9.422, 11.899], [6.263, 3.749, 13.546], [0.39, 3.423, 9.398], [5.124, 2.452, 10.222], [6.4, 3.985, 6.784], [4.495, 0.019, 10.463], [9.406, 3.591, 13.59], [3.66, 2.448, 13.411], [7.18, 6.887, 5.931], [9.618, 8.591, 7.29], [2.498, 2.621, 14.49], [2.889, 2.609, 8.3], [0.715, 9.289, 9.647], [9.608, 3.043, 10.454], [7.728, 5.19, 9.332], [6.654, 5.325, 5.842], [8.95, 6.192, 9.472], [2.307, 5.9, 5.58], [6.117, 7.909, 5.201], [4.717, 3.758, 11.105], [0.992, 3.598, 6.774], [3.987, 4.584, 9.911], [8.722, 7.001, 5.372], [9.228, 9.796, 11.625], [6.251, 1.048, 8.348], [8.091, 9.01, 7.654], [3.926, 7.761, 9.561], [3.432, 8.661, 8.226], [9.98, 3.394, 12.04], [7.798, 3.159, 13.672], [0.709, 1.144, 8.222], [8.245, 3.896, 10.27], [4.889, 4.062, 7.354], [5.284, 7.18, 10.521], [2.571, 5.163, 8.055], [4.986, 8.916, 5.826], [2.047, 0.984, 10.391], [1.491, 0.08, 9.128], [5.752, 5.055, 14.292], [0.806, 8.001, 5.334], [0.138, 6.085, 6.998], [6.625, 2.439, 6.203], [5.22, 2.508, 13.94], [3.528, 3.531, 12.205], [6.303, 8.038, 16.375], [9.342, 1.465, 10.181], [6.303, 5.952, 9.817], [3.096, 0.207, 11.355], [2.778, 10.134, 8.219], [8.497, 0.086, 10.424], [1.266, 2.675, 8.109], [3.678, 4.028, 8.42], [6.469, 0.862, 6.723], [6.246, 8.333, 11.018], [1.168, 2.554, 15.433], [4.595, 6.467, 11.839], [7.447, 4.266, 7.983], [7.717, 10.283, 6.667], [4.834, 8.659, 7.432], [3.55, 8.438, 5.139], [5.704, 0.994, 9.894], [1.484, 5.181, 6.829], [7.299, 7.582, 7.417], [10.277, 2.549, 14.531], [8.19, 9.624, 9.146], [6.994, 0.659, 10.841], [5.354, 0.035, 5.798], [3.574, 0.999, 12.69], [2.321, 7.546, 5.761], [0.262, 7.413, 11.966], [3.483, 1.762, 17.94], [3.672, 4.328, 23.81], [6.118, 7.823, 23.857], [6.165, 2.204, 17.344], [6.437, 6.071, 22.045], [7.554, 0.823, 22.325], [2.711, 9.307, 17.855], [3.716, 6.068, 21.849], [9.562, 5.062, 14.216], [5.108, 0.938, 20.118], [8.971, 9.57, 21.848], [7.555, 4.322, 22.331], [8.925, 7.823, 23.806], [3.671, 0.824, 23.8], [2.306, 7.82, 22.327], [6.112, 0.818, 23.85], [8.941, 6.02, 19.659], [2.502, 0.673, 20.129], [6.676, 7.64, 13.859], [9.084, 9.46, 19.706], [4.539, 10.377, 15.671], [8.919, 0.825, 23.802], [8.633, 2.939, 18.074], [4.098, 9.714, 19.799], [10.219, 6.071, 23.434], [2.544, 7.92, 20.165], [2.306, 4.322, 22.331], [4.971, 9.569, 23.429], [6.436, 2.573, 22.043], [1.191, 9.572, 22.047], [3.938, 6.102, 19.539], [0.669, 2.355, 18.861], [6.116, 4.318, 23.861], [7.325, 6.086, 18.427], [8.965, 2.576, 21.849], [4.968, 6.069, 23.437], [2.302, 0.823, 22.33], [3.716, 2.579, 21.85], [1.325, 7.938, 18.637], [7.557, 7.82, 22.331], [4.081, 2.58, 19.742], [1.187, 6.07, 22.04], [0.243, 9.834, 18.533], [5.262, 9.724, 18.115], [7.824, 4.216, 20.16], [9.366, 2.695, 19.838], [8.923, 4.328, 23.807], [3.719, 9.568, 21.844], [1.186, 2.571, 22.04], [8.489, 0.851, 20.12], [5.108, 7.878, 20.072], [10.362, 4.552, 19.969], [7.604, 4.57, 16.282], [1.661, 0.761, 18.153], [7.8, 7.837, 20.232], [10.218, 9.57, 23.436], [1.08, 4.444, 18.357], [0.868, 7.819, 23.857], [0.862, 0.823, 23.858], [4.968, 2.571, 23.436], [2.212, 6.148, 18.285], [0.866, 4.319, 23.857], [5.077, 4.313, 19.19], [3.675, 7.822, 23.799], [6.491, 7.938, 18.5], [10.217, 2.572, 23.434], [4.297, 8.502, 16.386], [2.63, 4.235, 20.001], [6.933, 3.979, 17.983], [6.442, 9.57, 22.037], [8.965, 6.073, 21.848], [3.984, 7.579, 14.724], [8.612, 0.937, 16.415], [1.227, 3.776, 16.477], [10.045, 5.754, 17.691], [4.596, 6.981, 17.848], [9.034, 5.63, 15.975], [7.973, 9.306, 18.128], [0.51, 9.101, 11.525], [6.061, 4.064, 11.941], [10.264, 7.64, 19.791], [1.069, 1.155, 16.258], [1.088, 6.34, 9.997], [4.986, 0.887, 17.106], [5.084, 6.622, 13.622], [5.922, 10.063, 13.102], [7.73, 9.742, 14.889], [8.779, 7.388, 15.607], [8.374, 6.912, 12.026]]}, "structure_after_r2SCAN": {"cell_angstrom": [10.5, 10.5, 29.0], "elements": "Si Si O O Si O O Si O Si Si Si O O O O Si Si O O O O Si O O O O O Si O Si O O O O O Si O Si O Si O O O O O O O O O Si O Si Si Si Si O Si O O O O O Si Si O O O O O O Si O O O O O O Hf O O O O O Hf O O Hf O Hf O O Hf O O O Hf Hf O Hf Hf O O Hf O O O O Hf Hf O Hf Hf Hf O O O O Hf O O O O O O O Hf O Hf Hf O O Hf O O O O Hf Hf Hf O Hf O O O Ba O O O Ga O Ga O O O Ba Ga Ga Ba O O Ba", "tags": "100111101110010111010010101001011010100111000111111010001110000100111010112212212112222221111121121222211212222121211112221111112122212121211122111111111111111111", "positions_angstrom": [[7.465, 8.011, 15.089], [10.06, 7.42, 6.238], [2.42, 7.739, 7.376], [2.323, 9.372, 11.849], [6.329, 3.635, 13.499], [0.403, 3.424, 9.38], [5.097, 2.414, 10.211], [6.4, 3.985, 6.784], [4.491, -0.036, 10.408], [9.476, 3.44, 13.528], [3.728, 2.356, 13.377], [7.18, 6.887, 5.931], [9.618, 8.591, 7.29], [2.571, 2.484, 14.461], [2.889, 2.609, 8.3], [0.703, 9.286, 9.63], [9.618, 3.029, 10.408], [7.75, 5.209, 9.3], [6.654, 5.325, 5.842], [8.953, 6.237, 9.416], [2.307, 5.9, 5.58], [6.117, 7.909, 5.201], [4.737, 3.732, 11.096], [0.992, 3.598, 6.774], [3.987, 4.556, 9.913], [8.722, 7.001, 5.372], [9.246, 9.859, 11.613], [6.251, 1.048, 8.348], [8.091, 9.01, 7.654], [3.923, 7.726, 9.542], [3.432, 8.661, 8.226], [10.043, 3.282, 11.982], [7.863, 3.047, 13.582], [0.709, 1.144, 8.222], [8.304, 3.96, 10.273], [4.889, 4.062, 7.354], [5.287, 7.129, 10.476], [2.571, 5.163, 8.055], [4.986, 8.916, 5.826], [2.046, 0.968, 10.386], [1.485, 0.074, 9.119], [5.776, 4.917, 14.257], [0.806, 8.001, 5.334], [0.138, 6.085, 6.998], [6.625, 2.439, 6.203], [5.296, 2.378, 13.878], [3.575, 3.485, 12.22], [6.335, 7.817, 16.254], [9.282, 1.482, 10.071], [6.302, 5.923, 9.76], [3.101, 0.155, 11.312], [2.778, 10.134, 8.219], [8.483, 0.099, 10.403], [1.266, 2.675, 8.109], [3.678, 4.028, 8.42], [6.469, 0.862, 6.723], [6.249, 8.276, 10.98], [1.21, 2.354, 15.341], [4.604, 6.362, 11.769], [7.447, 4.266, 7.983], [7.717, 10.283, 6.667], [4.834, 8.659, 7.432], [3.55, 8.438, 5.139], [5.692, 0.966, 9.882], [1.484, 5.181, 6.829], [7.299, 7.582, 7.417], [10.335, 2.346, 14.419], [8.176, 9.613, 9.146], [6.976, 0.639, 10.839], [5.354, 0.035, 5.798], [3.613, 0.928, 12.636], [2.321, 7.546, 5.761], [0.245, 7.418, 11.954], [3.558, 1.516, 17.796], [3.753, 4.088, 23.665], [6.199, 7.582, 23.712], [6.246, 1.984, 17.149], [6.518, 5.831, 21.9], [7.635, 0.583, 22.18], [2.765, 9.064, 17.715], [3.798, 5.827, 21.704], [9.691, 4.896, 14.154], [5.183, 0.696, 19.976], [9.052, 9.33, 21.703], [7.636, 4.082, 22.186], [9.006, 7.583, 23.661], [3.752, 0.583, 23.655], [2.387, 7.58, 22.182], [6.194, 0.578, 23.705], [9.013, 5.798, 19.523], [2.586, 0.442, 19.984], [6.659, 7.488, 13.747], [9.155, 9.224, 19.561], [4.606, 10.143, 15.539], [9.0, 0.585, 23.657], [8.71, 2.716, 17.919], [4.17, 9.464, 19.664], [10.3, 5.83, 23.289], [2.615, 7.692, 20.023], [2.387, 4.082, 22.186], [5.052, 9.328, 23.284], [6.517, 2.333, 21.898], [1.272, 9.331, 21.902], [4.016, 5.861, 19.398], [0.734, 2.107, 18.75], [6.197, 4.078, 23.716], [7.401, 5.852, 18.286], [9.046, 2.336, 21.704], [5.049, 5.829, 23.292], [2.384, 0.582, 22.185], [3.797, 2.338, 21.706], [1.38, 7.683, 18.506], [7.638, 7.58, 22.186], [4.16, 2.329, 19.606], [1.268, 5.83, 21.895], [0.318, 9.603, 18.414], [5.328, 9.5, 17.983], [7.893, 3.977, 20.011], [9.422, 2.457, 19.69], [9.004, 4.088, 23.662], [3.8, 9.328, 21.7], [1.267, 2.331, 21.895], [8.551, 0.612, 19.97], [5.192, 7.64, 19.939], [10.422, 4.316, 19.839], [7.69, 4.372, 16.14], [1.73, 0.53, 18.026], [7.875, 7.607, 20.084], [10.299, 9.33, 23.291], [1.152, 4.215, 18.264], [0.949, 7.578, 23.712], [0.943, 0.582, 23.714], [5.049, 2.331, 23.291], [2.287, 5.905, 18.169], [0.947, 4.078, 23.712], [5.149, 4.068, 19.04], [3.756, 7.581, 23.654], [6.566, 7.699, 18.358], [10.298, 2.331, 23.289], [4.313, 8.29, 16.283], [2.704, 3.988, 19.866], [7.003, 3.744, 17.825], [6.523, 9.329, 21.892], [9.046, 5.833, 21.704], [3.946, 7.37, 14.638], [8.731, 0.682, 16.304], [1.22, 3.568, 16.386], [10.127, 5.593, 17.587], [4.656, 6.755, 17.725], [9.112, 5.459, 15.883], [8.056, 9.062, 17.978], [0.488, 9.106, 11.511], [6.111, 3.987, 11.901], [10.345, 7.414, 19.687], [1.128, 0.94, 16.137], [1.14, 6.344, 10.023], [5.066, 0.659, 16.972], [5.083, 6.459, 13.555], [5.913, 9.93, 13.04], [7.747, 9.556, 14.777], [8.8, 7.194, 15.436], [8.402, 6.815, 11.99]]}, "run_times": ["melt and quench of 2 cells with the learned potential PET-MAD, 64 runs (162 atoms): 2,363 to 5,085 s each on 4 vCPUs (AMD EPYC, Intel Xeon).", "r²SCAN relaxation, 128 runs (162 atoms): 105 to 721 s each on 16 vCPUs (AMD EPYC, Intel Xeon).", "HSE06 single point, 4 runs (162 atoms): 420 to 1,134 s each on 16 vCPUs (AMD EPYC, Intel Xeon)."]}